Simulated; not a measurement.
{"formula": "Sr2YbTaO6", "space_group": "P2_1/c", "property": "electric field gradients and quadrupole couplings", "method": {"name": "r²SCAN", "program": "dft", "known_error": "In our tests on 74 crystals, none a known magnet or with a U, 83 quadrupole couplings lay typically 10% from the measured ones, but small ones can be far off, and in four salts with nearly degenerate d orbitals Fe's Mössbauer splittings were mostly 1.6 to 3 times too large."}, "notes": ["The gradients are for atoms at rest. Vzz is the tensor's principal value of largest size. A coupling is the size of eQVzz/h, for the isotope's tabulated quadrupole moment Q (Stone, IAEA, INDC(NDS)-0833, 2021). A site's number counts its element's sites in the structure's order.", "Spin–orbit coupling is left out, which can move the gradients at and beside Yb and Ta. In our tests it moved some heavy elements' by next to nothing, and Bi's in Bi₂Se₃ by over half.", "The gradients are those of the magnetic state, whose order, uneven filling of the orbitals or slight distortion can give a site a gradient or an asymmetry that the structure's symmetry forbids. Where it makes a site's atoms differ, the largest is given. An NQR line leaves out the hyperfine field of that order, which would split it.", "The remaining notes are on the crystal's structure and ground state.", "r²SCAN binds trivalent Yb too weakly, by about 0.6 eV for each Yb atom beyond its usual error, and divalent YbCl₂ by 0.4, in our tests against measurement. It also puts Yb's filled 4f levels too high, which narrows the gap of a compound of divalent Yb or closes it.", "Beside the open 4f shell of trivalent Ce, Eu or Yb, the gap in r²SCAN usually opens at the 4f levels, and was 4 to 8 times too narrow in our tests on five oxides.", "With spin–orbit coupling a gap in r²SCAN is usually too narrow, so it needn't be nearer the real one than the gap without.", "r²SCAN can choose the wrong magnetic order, or give one to a crystal that really has none."], "caution": "Some of these results are doubtful; see the notes after them.", "structure": {"cell": {"a": 5.789, "b": 5.831, "c": 10.049, "beta": 125.38}, "sites": [["Sr", "4e", 0.2427, 0.0326, 0.7499], ["Yb", "2a", 0, 0, 0], ["Ta", "2d", 0.5, 0, 0.5], ["O", "4e", 0.1897, 0.2025, 0.4618], ["O", "4e", 0.258, 0.7266, 0.4575], ["O", "4e", 0.3393, 0.0215, 0.2633]], "relaxed_in": "r²SCAN", "starting_structure": "a calculated one from the Materials Project"}, "values": {"sites": {"Sr": {"Vzz_1e21_V_per_m2": -4.57, "asymmetry": 0.33, "isotope": "87Sr", "quadrupole_coupling_size_MHz": 33.7, "highest_NQR_line_MHz": 5.57}, "Yb": {"Vzz_1e21_V_per_m2": null}, "Ta": {"Vzz_1e21_V_per_m2": 2.83, "asymmetry": 0.69, "isotope": "181Ta", "quadrupole_coupling_size_MHz": 217, "highest_NQR_line_MHz": 44.1}, "O1": {"Vzz_1e21_V_per_m2": 0.82, "asymmetry": 1.0, "isotope": "17O", "quadrupole_coupling_size_MHz": 0.509, "highest_NQR_line_MHz": 0.135}, "O2": {"Vzz_1e21_V_per_m2": -0.9, "asymmetry": 0.89, "Vzz_axis": "at 86° to its shortest bond (to Ta)", "isotope": "17O", "quadrupole_coupling_size_MHz": 0.559, "highest_NQR_line_MHz": 0.15}, "O3": {"Vzz_1e21_V_per_m2": 0.69, "asymmetry": 0.87, "Vzz_axis": "at 70° to its shortest bond (to Ta)", "isotope": "17O", "quadrupole_coupling_size_MHz": 0.43, "highest_NQR_line_MHz": 0.116}}}, "ground_state": {"method": "r²SCAN", "program": "dft", "energy_above_hull_meV_per_atom": 0, "magnetic_order": "antiferromagnetic", "kind_of_order_is_decided_in_this_method": false}, "notes_on_the_results": {"notes": ["In 10²¹ V/m², Vzz comes out as −4.73 (asymmetry 0.80) at Yb. That isn't given as a value, since the f shell may be partly filled, and this calculation can't be relied on for which of its orbitals are filled.", "By Löwdin's projections, O1's p orbital along the axis of Vzz holds 1.65 electrons, and the two across it 1.66 each on average; O2's p orbital along the axis of Vzz holds 1.68 electrons, and the two across it 1.65 each on average; O3's p orbital along the axis of Vzz holds 1.65 electrons, and the two across it 1.67 each on average. These counts move charge from anions to cations, so they compare only between sites with like neighbours, and to about 0.03 electron. In our tests an imbalance of under 0.2 electron followed the gradient poorly.", "Where the asymmetry is near 1, Vzz's sign and axis say little.", "The remaining notes are on the crystal's structure and ground state.", "Learned potentials relaxed some other structures of this formula and put them higher, and DFT didn't calculate them, so one may still be lower.", "The magnetic order is undecided, since the states that were compared may fill their orbitals differently.", "The ground state's band edges weren't searched for again with spin–orbit coupling, so its gap with that may be too wide."]}, "run_times": {"this_property": ["r²SCAN single point with electric field gradients (40 atoms, 80 k-points, spin-polarised): 14 min on 16 vCPUs (AMD EPYC).", "r²SCAN single point (40 atoms, 80 k-points, spin-polarised): 13 min on 16 vCPUs (AMD EPYC).", "Together these used 7.2 vCPU-hours."]}}